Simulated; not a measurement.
{"formula": "KBaI3", "space_group": "Cmcm", "property": "refractive index and optical absorption", "method": {"name": "r²SCAN+rVV10 by independent particles, moved to HSE06's gap, without excitons, local fields, phonons or spin–orbit coupling", "program": "dft", "known_error": "In our tests on 54 crystals with direct gaps over 1.2 eV, it missed the refractive index measured below the gap by 3% on average, while Abbe numbers were about a quarter too high, and absorption near the edge was often only half the measured."}, "notes": ["If p, d or f levels of I form a band edge, spin–orbit coupling mixes them, which can brighten a weak or forbidden transition, though not one that parity forbids, and can shrink the spread between polarisations.", "The onsets rest on HSE06's gap, which is too narrow in such halides, and leave out excitons, which lower a real edge and so take back part of that error. In our tests on five, that gap lay from 1.5 eV under the measured edge of absorption to 0.3 above it.", "Coordinates of k are in the reciprocal axes of the conventional cell.", "The remaining notes are on the crystal's structure and ground state.", "The gap of a halide in r²SCAN+rVV10 is typically 25 to 35% too narrow, by our tests.", "With spin–orbit coupling a gap in r²SCAN+rVV10 is usually too narrow, so it needn't be nearer the real one than the gap without."], "caution": "Some of these results are doubtful; see the notes after them.", "values": {"refractive_index_at_long_wavelengths": 1.83, "electronic_permittivity": 3.35, "refractive_index_at_589_nm": 1.88, "refractive_index_at_589_nm_by_polarisation": {"along a": 1.88, "along b": 1.88, "along c": 1.87}, "birefringence_at_long_wavelengths": 0.011, "birefringence_at_589_nm": 0.013, "abbe_number": 25, "onset_of_direct_absorption_at_1_per_μm_eV": 4.96, "onset_above_band_gap_eV": 0.49, "onset_of_direct_absorption_at_10_per_μm_eV": 5.27, "direct_absorption_at_589_nm_per_μm": 0, "efficiency_of_an_ideal_solar_cell_0.5_μm_thick_by_direct_absorption_percent": 0.0}, "structure": {"cell": {"a": 4.861, "b": 15.57, "c": 12.283}, "sites": [["K", "4c", 0, 0.2468, 0.25], ["Ba", "4a", 0, 0, 0], ["I", "4c", 0, 0.9074, 0.25], ["I", "8f", 0, 0.3543, 0.5694]], "relaxed_in": "r²SCAN+rVV10", "starting_structure": "a guess, made by putting other elements into another crystal's structure, and relaxing or resizing it with learned potentials"}, "ground_state": {"method": "r²SCAN+rVV10", "program": "dft", "energy_above_hull_meV_per_atom": 53, "magnetic_order": "none"}, "notes_on_the_results": {"notes": ["Every transition is moved up by 0.60 eV, which makes the least direct gap 4.66 eV, as in HSE06. The band gap in HSE06 is 4.47 eV, and without phonons nothing is absorbed between the two.", "The transition across r²SCAN+rVV10's least direct gap, at a point near k = (0, 0.79, 0), is weak: its Kane energy 2|p|²/m is 0.02 eV, as a mean over polarisations (0.00 along a, 0.00 along b and 0.05 along c). The first transition at that point whose mean Kane energy is 1 eV or more lies 0.55 eV higher.", "Direct absorption that is under 1 per μm, but can still matter in a thick piece, begins at the least direct gap of 4.66 eV.", "Some polarisation reaches 1 per μm at 4.93 eV, and at 5.09 eV all of them do, a spread of 0.16 eV. By axis, it is first reached at 4.93 eV along a, 4.97 eV along b and 5.09 eV along c.", "Up to 12 eV, the mean ε₂, smoothed by 0.1 eV, has peaks of 4.5 at 6.1 eV and 6.1 at 7.3 eV.", "Spin–orbit coupling, which is left out, narrows the least direct gap by 0.21 eV, and may move the onsets by as much.", "The remaining notes are on the crystal's structure and ground state.", "Another structure of this formula, one from Alexandria in space group Pnma, lies 37 meV per atom below the crystal."]}, "run_times": {"this_property": ["HSE06 single point with band energies (10 atoms, 12 k-points, bands at 4 k-points): 12 s on 16 vCPUs (Intel Xeon).", "r²SCAN+rVV10 single point with independent-particle optics (10 atoms, 48 k-points, 24-point k-mesh for the optics, 156 bands, k·p interpolation between the k-points): 95 s on 4 vCPUs (Intel Xeon).", "r²SCAN+rVV10 single point with independent-particle optics (10 atoms, 48 k-points, 1 k-point for the optics, 44 empty bands): 22 s on 4 vCPUs (AMD EPYC).", "Together these used 11 vCPU-minutes."]}}